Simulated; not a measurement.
{"formula": "Ba(PF6)Cl", "space_group": "R3m", "property": "band gap", "method": {"name": "HSE06, without phonons or spin–orbit coupling, but for the values that name the coupling", "program": "dft"}, "values": {"band_gap_eV": 7.03, "gap_type": "direct", "valence_top_at": "Γ", "conduction_bottom_at": "Γ", "least_direct_gap_eV": 7.03, "band_gap_with_spin_orbit_eV": 7.03}, "structure": {"cell": {"a": 5.358, "c": 19.554}, "sites": [["Ba", "3a", 0, 0, 0], ["P", "3a", 0, 0, 0.1788], ["Cl", "3a", 0, 0, 0.676], ["F", "9b", 0.1415, 0.8585, 0.131], ["F", "9b", 0.1914, 0.8086, 0.8937]], "relaxed_in": "r²SCAN", "starting_structure": "a calculated one from the Alexandria database"}, "ground_state": {"method": "r²SCAN", "program": "dft", "energy_above_hull_meV_per_atom": 5, "band_gap_eV": 6.22, "magnetic_order": "none"}, "notes_on_the_results": {"notes": ["Spin–orbit coupling doesn't change the gap in r²SCAN on this structure, and so is taken not to change HSE06's.", "The remaining notes are on the crystal's structure and ground state.", "The crystal's relaxation began in space group P1 with 9 atoms in the primitive cell, and ended within 0.03 Å of the higher symmetry of space group R3m."], "on_the_method": {"known_error": "In our tests on 19 halides to which it gave over 6 eV, HSE06 was 2 eV narrower than the measured gap on average."}}, "run_times": {"this_property": ["HSE06 single point with band energies (9 atoms, 48 k-points, bands at 6 k-points): 35 s on 16 vCPUs (AMD EPYC).", "r²SCAN+SOC single point with band energies (9 atoms, 80 k-points, with a search for the band edges over many further k-points): 44 s on 16 vCPUs (Intel Xeon).", "Together these used 21 vCPU-minutes.", "Of these, the runs added for a study of the band edges with spin–orbit coupling (methods run: r²SCAN+SOC) used 12 vCPU-minutes.", "A calculation may also rest on runs that weren't added for it."]}}